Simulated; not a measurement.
{"formula": "Sr2RhTaO6", "space_group": "I4/m", "property": "point defect", "of": {"defect": "Nd on Sr's site"}, "method": {"name": "HSE06 supercell at one k-point, with the atoms held where r²SCAN left them after a search in PBEsol, and corrected for its size, with the 4f electrons of Nd held in the core, as many as Nd³⁺ has", "program": "VASP 6.6.1, with our DFT code for the band gap and the permittivities, and pydefect 0.10.1 for the correction", "known_error": "This sort of defect wasn't checked systematically, but donors' levels deeper than 0.1 eV were 0.3 eV from measured ones on average, and anion vacancies' 0.5 eV; any level at which the 4f shell of Nd gains or loses an electron is missing, and so is any charge that needs one."}, "notes": ["Charges from +1 to −1 were calculated, in a supercell of 60 atoms whose images lie 9.7 Å apart. There, at one mean-value k-point, away from Γ, VASP relaxed ten defect structures with PBEsol, and then, with r²SCAN, the best at each charge that the defect held. A relaxation stops, often at its first step in the second functional, once it is predicted to gain under 4 meV more in the first or 8 meV in the second, and that gain is counted. One that runs out of steps may have up to 50 meV left. The size correction (after Kumagai and Oba) uses a static permittivity of 18 to 21 by axis.", "Only the nearest neighbours are listed, so longer bonds may be left out.", "In such a compound of Rh and Ta, HSE06's gap may be too wide as well as too narrow, and the levels' depths err with it.", "The remaining notes are on the crystal's structure and ground state.", "In our tests on compounds of Rh, Ir, Pd, Pt or Au with oxygen or a halogen, the gap in r²SCAN was typically 30 to 50% narrower than HSE06's, which may itself be too wide."], "caution": "Some of these results are doubtful; see the notes after them.", "structure": {"cell": {"a": 5.593, "c": 8.001}, "sites": [["Sr", "4d", 0, 0.5, 0.25], ["Rh", "2a", 0, 0, 0], ["Ta", "2b", 0, 0, 0.5], ["O", "4e", 0, 0, 0.2534], ["O", "8h", 0.2157, 0.2913, 0]], "relaxed_in": "r²SCAN", "starting_structure": "a calculated one, made by putting other elements into a structure from the Materials Project or the Crystallography Open Database and relaxing it with the learned potential PET-OMat"}, "values": {"host_band_gap_eV": 3.02, "stable_charges": null, "transition_levels": [{"charges": "+1/0", "above_valence_band_eV": null, "below_conduction_band_eV": null}]}, "ground_state": {"method": "r²SCAN", "program": "our DFT code", "energy_above_hull_meV_per_atom": 0, "magnetic_order": "none"}, "notes_on_the_results": {"notes": ["VASP then ran HSE06 on two of the defect's structures and on the perfect cell, with the atoms held. Those are the states that were stable in r²SCAN or might become so, and the hybrid hasn't tested any other charge. The valence-band top is the perfect cell's highest level, moved by r²SCAN's step from its k-point to the true top, and the gap of 3.0 eV is HSE06's by our DFT code. These values leave out spin–orbit coupling, which narrows the ground state's gap by 0.04 eV.", "The study in r²SCAN has these doubts. An electron traps itself beside it by 0.32 eV, and in the perfect crystal by 0.18 eV, so the defect hardly binds it, and the energy and levels at a charge of 0 aren't counted. The hybrid ran only on its structures, so a level beside a charge of 0 isn't settled here either.", "As the Fermi level rises through the gap, the defect's charge seems to go from +1 to 0. (+1/0) isn't settled, and came out 2.65 eV above the valence-band top and 0.37 eV below the conduction-band bottom. No negative state was found to be stable in the gap (but no starting structure put a second electron into the first one's distortion).", "Counting from the valence-band top, the study from r²SCAN's energies, in the same gap, has (+1/0) at 2.70 eV. That study's energy at a charge of 0 isn't plain r²SCAN's, whose self-interaction tends to spread a carrier. The trapped electron's energy is taken from its orbital, as calculated in the same structure without that carrier. Not all of that study's levels are settled.", "At a charge of +1, it has 12 O at 2.48 to 3.04 Å, where Sr had 12 O at 2.61 to 3.03 Å. At a charge of 0, with one unpaired electron and 76% of the atoms' spin on one Rh, it has 12 O at 2.40 to 3.18 Å, where Sr had 12 O at 2.61 to 3.03 Å.", "With self-interaction taken out, the study in r²SCAN traps an electron 0.32 eV from the conduction-band bottom, at a charge of 0. Methods can differ by half an eV or more on such a carrier, even on one structure.", "The 4f electrons of Nd are held in the core, so any band edge, level or trapping that they would bring is left out. At a charge of −1 the extra electrons spread widely from each of the search's usual starting structures that settled in PBEsol, whose conduction band lies too low. So four distorted starting structures were relaxed again at a k-point where that band lies 0.31 eV higher. None gave a settled structure with those electrons localised in the gap. A DX centre isn't ruled out.", "Another form of this crystal is 1 meV per atom lower, so this one may be unstable to a distortion that this supercell can't hold."]}, "run_times": {"this_property": ["Our DFT code, HSE06 single point with band energies (10 atoms, 4×4×4 k-mesh, bands at 3 k-points): 24 s on 16 vCPUs (AMD EPYC).", "Our DFT code, r²SCAN single point with band energies (10 atoms, 6×6×6 k-mesh, bands at 4 k-points): 12 s on 4 vCPUs (AMD EPYC).", "Our DFT code, r²SCAN DFPT Γ-point phonons, permittivity and Born charges with their ground state (10 atoms, 5×5×5 k-mesh, further k-points of its own for the field's response): 26 s on 16 vCPUs (AMD EPYC).", "pydefect, finite-size charge corrections, 19 runs: 2 to 3 s each on 4 vCPUs, summing to 44 s.", "Its runs, timed or not, include those on the perfect crystal, and the semilocal search for the defect's structures."]}}